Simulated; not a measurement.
{"formula": "Hf2Nb2Al3", "space_group": "P6/mmm", "property": "optical response and colour of a metal", "method": {"name": "r²SCAN", "program": "dft", "known_error": "In our tests on 21 metals, its reflectance near 633 nm missed the measured one by 4 percentage points in the median, but by 19 to 28 in copper, TiN and AuAl₂, and in an earlier test by 38 in VN."}, "notes": ["The spectrum is that of independent particles, without local fields or spin–orbit coupling. The free electrons' damping isn't calculated, but taken as 0.1 eV. The transitions between bands are smeared by 0.1 eV, and their lifetimes, which would smooth peaks and dips, are left out.", "A reflectance is a flat surface's at normal incidence, and the colour is that of its mirror reflection in daylight. They and ε are means over polarisations. The film is free-standing and has that mean ε, and the sunlight is AM1.5G. The sphere is far smaller than the wavelength, and a value for a range is a mean over photon energy.", "The lowest plasmon is taken as the first energy at which ε₁ rises through zero with an ε₂ under 2, or under 5 if that zero is sharp. The strongest peak of energy loss can lie far higher. Over 8 eV ε₁ often grazes zero, so the plasmon can be many eV wide, and another zero could have counted. Its energy hasn't been tested against measurement."], "structure": {"cell": {"a": 5.253, "c": 5.211}, "sites": [["Hf", "2c", "1/3", "2/3", 0], ["Nb", "2e", 0, 0, 0.2326], ["Al", "3g", 0.5, 0, 0.5]], "relaxed_in": "r²SCAN", "starting_structure": "a guess, made by putting other elements into another crystal's structure, and relaxing or resizing it with learned potentials"}, "values": {"unscreened_plasma_energy_of_free_electrons_eV": 3.81, "least_unscreened_plasma_energy_over_polarisations_eV": 3.66, "polarisation_of_plasmon_and_onset": "along c", "lowest_plasmon_eV": 18.44, "interband_onset_eV": null, "reflectance_percent": {"450 nm": 56, "550 nm": 63, "633 nm": 62, "650 nm": 62}, "permittivity_at_633_nm": {"ε1": -3.1, "ε2": 30}, "interband_ε2": {"0.5 eV": 77, "0.75 eV": 55, "1 eV": 51, "1.25 eV": 34, "1.5 eV": 28, "2 eV": 29, "3 eV": 12, "5 eV": 8.8}, "plasmonic_quality_−ε1/ε2_at_633_nm": 0.11, "colour_CIELAB": {"L*": 83, "a*": -3, "b*": 5, "C*": 6}, "sunlight_absorbed_by_an_opaque_piece_percent": 37, "daylight_through_a_10_nm_film_percent": 17, "width_of_hyperbolic_range_eV": 0.0, "absorption_of_a_small_sphere_in_water_um2_per_um3": {"400 to 700 nm": 15, "700 to 1350 nm": 4.1}, "mean_interband_ε2_from_800_to_2500_nm": 47}, "ground_state": {"method": "r²SCAN", "program": "dft", "energy_above_hull_meV_per_atom": 0, "magnetic_order": "none"}, "notes_on_the_results": {"notes": ["The free electrons' plasma energy is 3.81 eV (3.7 across c and 4.1 along c). The plasmon is given for light polarised along c, where the crystal conducts best. That polarisation's ε₁ first rises through zero at 1.53 eV, but with an ε₂ of 27 that is too damped to count as a plasmon. The lowest zero that is sharp, or has little loss, is the plasmon at 18.44 eV.", "Up to 8 eV, the mean ε₂ of the transitions between bands has local peaks of 13 at 4.4 eV and 11 at 6.1 eV. For light polarised along c, the ε₂ of the transitions between bands is already over 1 at 0.3 eV, the lowest energy that is looked at, so no onset is given. A clear window, in which it stays under 1 just above the plasmon, is looked for only where the plasmon lies under 5 eV.", "Between 0.5 and 5 eV, a small sphere of it in water absorbs with its most prominent peak at 4.72 eV, where its cross-section for each volume is 59 μm² per μm³ and ε is −1.5 + 7.4i. The sphere's plasmon needs ε₁ near −3.5 and a small ε₂.", "From 3.28 eV to 3.76 eV, ε₁ is negative for one polarisation and positive for another, and that is the widest of several such stretches. But to count as hyperbolic it has to be larger in size than ε₂ in both, and no such range is 0.05 eV wide. Within that stretch it comes nearest at 3.60 eV, where ε is −2.1 + 10i across c and 0.66 + 13i along c."]}, "run_times": {"this_property": ["r²SCAN single point with independent-particle optics (7 atoms, 576 k-points, 103 bands, k·p interpolation between the k-points): 56 s on 4 vCPUs (AMD EPYC)."]}}